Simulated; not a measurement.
{"formula": "Sc2RhAl", "space_group": "Fm-3m", "property": "relaxed structure and formation energy", "method": {"name": "r²SCAN", "program": "dft", "known_error": "On alloys and other crystals with few anions or none in our tests, it missed measured formation enthalpies by 0.05 eV per atom and volumes by 1.5% on average. Its competing phases and elements may have used any of our builds. Put on one zero, their energies agreed within 0.13 meV per atom in nine of ten, but about one magnetic run in fifty ended in another state."}, "notes": ["A learned potential took the relaxation's first steps, and DFT finished it. No distortion of lower symmetry was looked for, except any that an order of spins or orbitals brings, so the crystal may be unstable against one.", "The hull is built from a list of measured and predicted phases of these elements, in the same method. Most of those were relaxed by a learned potential and then loosely by DFT, which in a few left the potential's cell as it was.", "In our tests the cohesive energies of 22 transition metals missed by 0.4 eV per atom on average, and a compound carries its elements' errors in proportion.", "The states at the Fermi level are averaged over about 0.1 eV.", "The formation energy is relative to hcp Sc (ferromagnetic in r²SCAN, unlike the real metal; the moments lower that metal by about 40 meV per Sc atom), fcc Rh and fcc Al."], "structure": {"cell": {"a": 6.602}, "sites": [["Sc", "8c", 0.25, 0.25, 0.25], ["Rh", "4a", 0, 0, 0], ["Al", "4b", 0.5, 0.5, 0.5]], "relaxed_in": "r²SCAN", "before_relaxation": {"source": "a calculated one from the Alexandria database", "space_group": "Fm-3m", "cell": {"a": 6.628}, "sites": [["Sc", "8c", 0.25, 0.25, 0.25], ["Rh", "4a", 0, 0, 0], ["Al", "4b", 0.5, 0.5, 0.5]]}}, "values": {"formation_energy_eV_per_atom": -0.709, "energy_above_hull_meV_per_atom": 85, "cohesive_energy_eV_per_atom": 4.98, "band_gap_eV": 0.0, "states_at_fermi_level_per_eV_per_atom": 0.51, "unenhanced_sommerfeld_coefficient_mJ_per_K2_per_mol_of_atoms": 1.2, "density_g_per_cm3": 5.07, "volume_Å3_per_atom": 17.99, "magnetic_order": "none", "dimensions_of_bonding": 3, "is_polar": false, "nearest_neighbours_Å": {"Sc–Al": 2.86, "Sc–Rh": 2.86}, "neighbours": {"Sc": "4 Al at 2.86 Å, 4 Rh at 2.86 Å and 6 Sc at 3.30 Å", "Rh": "8 Sc at 2.86 Å and 6 Al at 3.30 Å", "Al": "8 Sc at 2.86 Å and 6 Rh at 3.30 Å"}, "lowest_mixture_of_other_formulas": [{"formula": "Sc4RhAl", "space_group": "F-43m", "share_of_atoms": 0.45, "formation_energy_eV_per_atom": -0.567, "structure_is_from": "Alexandria"}, {"formula": "Sc6Rh5Al7", "space_group": "P6_3/mcm", "share_of_atoms": 0.45, "formation_energy_eV_per_atom": -0.96, "structure_is_by_analogy": true}, {"formula": "ScRh", "space_group": "Pm-3m", "share_of_atoms": 0.1, "formation_energy_eV_per_atom": -1.075, "structure_is_from": "the Materials Project"}], "energy_above_that_mixture_meV_per_atom": 85}, "notes_on_the_results": {"notes": ["Another structure of this formula, one from Alexandria in space group P4/mmm, lies 55 meV per atom below the crystal. That structure has a formation energy of −0.764 eV per atom and 17.9 Å³ per atom, and is listed with 4 atoms in its primitive cell. On its own mesh of k-points, that structure's gap is zero in r²SCAN.", "No lower state came from starting with parallel or opposed spins."]}, "run_times": {"relaxation_and_ground_state": ["The learned potential PET-MAD, first guess at the structure, which DFT may not use (4 atoms): 9 s on 4 vCPUs (AMD EPYC).", "r²SCAN single point, 8 runs: from 5 s (4 atoms, 432 k-points, light settings) to 18 s (8 atoms, 256 k-points, spin-polarised, light settings) on 4 vCPUs (Intel Xeon), summing to 69 s.", "r²SCAN relaxation, 2 runs (4 atoms): 12 s (8×8×8 k-mesh, 5 steps) and 18 s (14×14×14 k-mesh, 4 steps) on 4 vCPUs (Intel Xeon).", "r²SCAN single point with band energies (4 atoms, 9×9×9 k-mesh, bands at 108 k-points): 9 s on 4 vCPUs (Intel Xeon).", "Together these used 7.8 vCPU-minutes."]}}